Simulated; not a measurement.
{"formula": "Mn3Cr3O8", "space_group": "C2/m", "property": "a calculation that gave no result", "of": {"calculation": "magnetocrystalline anisotropy", "settings": {"functional": "r2SCAN", "self-consistent": false}}, "method": {"name": "magnetocrystalline anisotropy, for the crystal as relaxed in r²SCAN+U (U = 1.7 eV on Mn and 1 eV on Cr)", "program": "dft"}, "notes": ["The remaining notes are on the crystal's structure and ground state.", "In our tests on oxides, the gap in r²SCAN with a U missed measured ones by 0.5 eV on average, and was about as often too wide as too narrow.", "r²SCAN+U can choose the wrong magnetic order, or give one to a crystal that really has none.", "With a U, an order of the d orbitals can distort a crystal far more than it really does."], "caution": "The crystal's structure or ground state is in some doubt; see the notes after the results.", "structure": {"cell": {"a": 10.342, "b": 5.977, "c": 5.905, "beta": 123.6}, "sites": [["Mn", "2a", 0, 0, 0], ["Mn", "4i", 0.3796, 0, 0.1235], ["Cr", "2c", 0, 0, 0.5], ["Cr", "4f", 0.25, 0.25, 0.5], ["O", "4i", 0.2326, 0, 0.7088], ["O", "4i", 0.2538, 0, 0.2843], ["O", "8j", 0.0177, 0.2195, 0.2602]], "relaxed_in": "r²SCAN+U (U = 1.7 eV on Mn and 1 eV on Cr)", "starting_structure": "a calculated one from the Materials Project"}, "ground_state": {"method": "r²SCAN+U", "program": "dft", "energy_above_hull_meV_per_atom": 10, "magnetic_order": "ferrimagnetic"}, "notes_on_the_results": {"notes": ["The anisotropy is not settled, since the spins' response to spin–orbit coupling comes out unstable. An unstable response may be the method's fault, or the calculated collinear order may be no minimum.", "The remaining notes are on the crystal's structure and ground state.", "The crystal's relaxation began in space group R-3m with 14 atoms in the primitive cell, and didn't keep that symmetry.", "Against the structure on which the magnetic orders were first compared, the lowest one's relaxation strains the crystal by up to 2.2% and shifts atoms by up to 0.12 Å."]}, "run_times": {"this_calculation": ["r²SCAN single point with force-theorem magnetic anisotropy, stopped by an error, 3 runs (14 atoms, 4×4×4 k-mesh, spin-polarised): 14 to 43 s each on 16 vCPUs, summing to 73 s."]}}